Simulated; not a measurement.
{"step": "N2H4* → NH2NH* + H*", "covered_by": "(EtCp)*, 3 in the cell, or 1.6 a nm²", "abbreviations": {"EtCp": "ethylcyclopentadienyl, C7H9"}, "face": "Ir(211)", "about": "Part of a network of reactions for the thermal atomic layer deposition of Ir on itself. The slab was cut from the crystal at rev-vdW-DF2's lattice (a = 3.859 Å), and is 8.5 Å thick, with its lowest 50% of atoms held. It has (111) terraces three atoms wide, between (100) steps. In rev-vdW-DF2's tests of this slab with Cl, CO and an adatom, a finer k-mesh than the energies' moved an energy of adsorption by up to 0.008 eV (0.4%), a wider cell (where the site was the same) by 0.009 eV (0.5%), and more held layers by 0.02 eV (1.2%), where the percentages are of those energies' mean size.", "method": "Plane-wave PAW DFT in our DFT code. rev-vdW-DF2 made the structures and vibrations, from starts that learned potentials proposed, and r²SCAN+rVV10, optB88-vdW and RPBE are single points on those structures. optB88-vdW is close kin to rev-vdW-DF2, so their agreement shows little. RPBE has no dispersion, so it binds large fragments too weakly, to the slab and to each other. A star marks what is adsorbed. Energies are electronic, with no zero-point energy unless they say so. PET-MAD ran with D3 dispersion. The slab is Ir120, with its lowest 60 atoms held, in a cell of 1.82 nm² by 27.5 Å, with a dipole correction. Its k-mesh is 2×2 shifted for structures and 2×2 shifted for energies, which are extrapolated from a Gaussian smearing of 0.2 eV. Each energy had a search for lower electronic states. rev-vdW-DF2's also tested for a magnet, and the other methods have spin only where it found one. In a bond or a structure the slab's atoms are marked (s) and the layer's (l), and z is from the slab's highest atom under the layer alone. Atoms count as bonded within 1.22 times the sum of their covalent radii plus 0.1 Å, and hollows of different stacking aren't told apart. Wavenumbers are with the slab held still, so by the reduced mass the stretch of a bond to one of its atoms is too low, by up to about half where that atom is much the lighter. The layer is held still too, so the stretch of a heavy atom's bond to one of its light atoms can be several times too low. The layer's copies are spectators, and whatever the equation names is added to them. Every structure has that same count, which stay whole on the slab but are arranged anew, and its energy is taken against the layer alone, as its own search arranged it, which needn't be the lowest way. What is added can squeeze the spectators into the rest of a small cell, which can cost more than on a wide face at this coverage. Only a metal atom that is added, bare or in a complex, may bond to spectators, and not if one of its ligands is their like. Any other bond to one counts as another species, and so as another step. Whether such a layer would form, or last at a process's temperature, isn't tested here. Each reactant and product is at its lowest found, in a cell of its own with the whole layer.", "the_layer_alone_in_rev-vdW-DF2": {"copies_by_their_bonds": {"C to 1 Ir (×5)": 2, "C to 1 Ir (×4)": 1}}, "search": "The learned potential PET-MAD began 18 scans and 40 guesses with the bonds half made, tried tops in 64 further arrangements of the spectators, and refined the lowest. DFT tried 3 of its lowest paths, and a lower one may exist. Moves between sites, of the spectators too, are taken to be faster than the step.", "known_errors": ["Against 15 barriers of small molecules on Ru, Rh, Ir and NiAl, derived from measurements (three are those of functionals that match molecular beams, one of them RPBE), the mean absolute error was 0.41 eV (46% of the mean size) in rev-vdW-DF2, 0.50 (55%) in r²SCAN+rVV10, 0.35 (39%) in optB88-vdW and 0.16 (18%) in RPBE. On average rev-vdW-DF2 put the 7 from the gas 0.56 eV (77%) too low, the 5 splittings on the surface 0.29 eV (31%) too low and the 3 recombinations 0.28 eV (22%) too high. In rev-vdW-DF2, 29 differences between them of over 0.2 eV (0.87 on average) were 58% off, and 86% had the right sign. So rev-vdW-DF2 missed our pass mark (0.2 eV and 25%, with differences under 50% off and 85% right in sign). RPBE met it. Trends between faces are barely tested. No measured case had a halogen, a precursor or a large ligand, or was on Mo or a silicide.", "That check is of clean faces. Among spectators only two values were checked, water's binding among O on Ru and CO's barrier to burning among O on Rh (with 0.44 of a layer, against the measured 0.5), and the mean absolute error was 0.18 eV (20% of the mean size) in rev-vdW-DF2, 0.33 (37%) in r²SCAN+rVV10, 0.18 (21%) in optB88-vdW and 0.27 (30%) in RPBE. These are too few for a pass.", "A lower arrangement may exist. A fragment that is no step's reactant has seldom had such a start.", "Of 161 random states and tops on covered faces, a search twice as long from another seed found one lower by over 0.1 eV for 29 (18%), by 1.12 eV at most, and only a higher one for 25. It found one for 1 of the 2 that had none.", "In 14 random cases with no spin in the narrower cells, VASP's r²SCAN+rVV10 gave the saddles' heights over their two ends within 0.008 eV of this program's on average (1.0% of their mean size), and 0.04 eV at worst."], "outcome": "The top is a saddle that was converged on DFT's forces, with a negative curvature along its mode. DFT relaxations from its two sides gave the structures before and after it. Those could stop at 0.05 eV/Å, so either may be a shelf and no true minimum.", "top_above_the_reactants_eV": {"covered": {"rev-vdW-DF2": 0.57, "r²SCAN+rVV10": 0.6, "optB88-vdW": 0.61, "RPBE": 0.68, "range": "0.11 eV, 18% of their mean size (0.04 eV without RPBE)"}, "clean": {"rev-vdW-DF2": 0.66, "r²SCAN+rVV10": 0.7, "optB88-vdW": 0.7, "RPBE": 0.75}}, "top_above_the_free_molecule_eV": {"covered": {"rev-vdW-DF2": -1.07, "r²SCAN+rVV10": -1.28, "optB88-vdW": -0.98, "RPBE": -0.05, "range": "1.23 eV, 146% of their mean size (0.30 eV without RPBE)", "signs": "agree"}, "clean": {"rev-vdW-DF2": -1.42, "r²SCAN+rVV10": -1.64, "optB88-vdW": -1.31, "RPBE": -0.48}}, "top_above_the_products_eV": {"covered": {"rev-vdW-DF2": 1.28, "r²SCAN+rVV10": 1.4, "optB88-vdW": 1.3, "RPBE": 1.38, "range": "0.12 eV, 9% of their mean size (0.12 eV without RPBE)"}, "clean": {"rev-vdW-DF2": 1.19, "r²SCAN+rVV10": 1.33, "optB88-vdW": 1.18, "RPBE": 1.14}}, "reaction_energy_eV": {"covered": {"rev-vdW-DF2": -0.71, "r²SCAN+rVV10": -0.8, "optB88-vdW": -0.69, "RPBE": -0.7, "range": "0.11 eV, 15% of their mean size (0.11 eV without RPBE)", "signs": "agree"}, "clean": {"rev-vdW-DF2": -0.53, "r²SCAN+rVV10": -0.63, "optB88-vdW": -0.48, "RPBE": -0.38}}, "rise_of_the_top_from_the_clean_face_eV": {"rev-vdW-DF2": 0.35, "r²SCAN+rVV10": 0.36, "optB88-vdW": 0.33, "RPBE": 0.42, "range": "0.09 eV, 25% of their mean size (0.03 eV without RPBE)", "signs": "agree"}, "rates": {"about": "By transition-state theory, at kT/h over the highest in free energy of the top and the two sides, with no tunnelling, diffusion or count of equivalent paths. Where two fragments meet, a constant is per site, and is to be multiplied by both coverages. The adsorbate's atoms vibrate harmonically on a rigid slab, with imaginary modes and those under 50 cm⁻¹ raised to that, which understates the entropy of what is loosely bound. They leave out the layer's own vibrations and the entropy of its arrangements.", "°C": [200, 300, 400], "forward": {"rev-vdW-DF2_zero_point_change_to_the_top_eV": -0.22, "rev-vdW-DF2_prefactor_over_the_top_at_300_°C_per_s": "3.0e+12", "log10_rate_constant_per_s": {"rev-vdW-DF2": [8.7, 9.4, 9.9], "r²SCAN+rVV10": [8.4, 9.2, 9.7], "optB88-vdW": [8.3, 9.1, 9.6], "RPBE": [7.5, 8.5, 9.1], "range": [1.2, 0.9, 0.8], "range_without_RPBE": [0.4, 0.3, 0.3]}}, "backward": {"rev-vdW-DF2_zero_point_change_to_the_top_eV": -0.05, "rev-vdW-DF2_prefactor_over_the_top_at_300_°C_per_s": "3.9e+12", "log10_rate_constant_per_s": {"rev-vdW-DF2": [-0.5, 1.8, 3.5], "r²SCAN+rVV10": [-1.8, 0.8, 2.5], "optB88-vdW": [-0.7, 1.6, 3.3], "RPBE": [-1.5, 1.0, 2.7], "range": [1.3, 1.0, 1.0], "range_without_RPBE": [1.3, 1.0, 1.0]}}, "from_the_gas": {"about": "Of an ideal gas that is trapped at every collision, and then either leaves or takes this step, on 15 sites a nm². It assumes a free way to where the path begins, which may be a ready hole in the layer, so the real chance may be orders of magnitude lower.", "collisions_per_site_and_s_at_10_Pa": [14000.0, 13000.0, 12000.0], "log10_chance_per_collision_if_the_way_in_is_free": {"rev-vdW-DF2": [0.0, 0.0, 0.0], "r²SCAN+rVV10": [0.0, 0.0, 0.0], "optB88-vdW": [0.0, 0.0, 0.0], "RPBE": [-2.5, -2.8, -2.9], "range": [2.5, 2.8, 2.9], "range_without_RPBE": [0.0, 0.0, 0.0]}}}, "in_rev-vdW-DF2": {"apart": {"N2H4*": "N to 1 Ir (×2)", "H*": "H to 2 Ir", "NH2NH*": "N to 1 Ir (×2)"}, "along_the_path": {"before": {"eV_against_the_top_on_the_structures_mesh": -0.56, "parting_N4–H6_Å": 1.04, "bonded": "N to 1 Ir (×2)"}, "top": {"eV_against_the_top_on_the_structures_mesh": 0.0, "parting_N4–H6_Å": 1.47, "bonded": "N to 1 Ir (×2); H to 1 Ir"}, "after": {"eV_against_the_top_on_the_structures_mesh": -0.62, "parting_N4–H6_Å": 2.67, "bonded": "N to 1 Ir (×2); H to 2 Ir"}}, "at_the_top": {"bonds_to_the_slab_Å": {"N1–Ir(s)": [2.15], "N4–Ir(s)": [2.07], "H6–Ir(s)": [1.77]}, "own_bonds_Å": {"N1–H2": 1.03, "N1–H3": 1.03, "N1–N4": 1.44, "N4–H5": 1.03}, "bader_charge_e": 0.02, "bader_charges_e": {"N1": -0.66, "H2": 0.39, "H3": 0.38, "N4": -0.65, "H5": 0.36, "H6": 0.2}, "work_function_eV": {"the_layer_alone": 4.12, "with_it": 3.72}, "wavenumbers_cm-1": "1030i 126 209 281 394 440 524 583 849 893 1051 1054 1184 1282 1531 3221 3336 3356", "to_the_nearest_spectators_Å": ["H5–H(l) 2.71", "H3–H(l) 2.84", "H3–H(l) 3.24"], "structure_Å": "N1 0.00 0.00 1.62; H2 1.00 -0.25 1.60; H3 -0.43 -0.31 2.50; N4 -0.16 1.42 1.43; H5 -0.14 1.94 2.31; H6 0.74 1.84 0.34; Ir(s) -0.98 -0.91 -0.06; Ir(s) -1.57 1.76 -0.05; Ir(s) 0.72 2.19 -1.40; H(l) 1.77 3.82 1.89; H(l) -3.21 -0.88 2.67; H(l) -1.92 -3.17 2.21"}}, "notes": ["Some of the clean face's values are from a cell of another width."], "doubts": ["The barrier to getting through the layer from the gas has no estimate here, and may be what limits this step."], "run_times": ["a search for a fragment's layers with the learned potential PET-MAD (280 atoms): 9,107 s on 16 vCPUs (Intel Xeon).", "anneals by molecular dynamics, and relaxations with a learned potential, and not DFT (168 atoms): 125 s on one shared H100.", "relaxations with a learned potential, and not DFT (168 atoms): 2 s on one shared H100.", "rev-vdW-DF2 relaxation of a slab in our DFT code, 4 runs (168 atoms): 484 to 1,137 s each on 16 vCPUs (AMD EPYC).", "rev-vdW-DF2 single point on a slab in our DFT code, with a search for lower electronic states, 4 runs (168 to 174 atoms): 88 to 740 s each on 16 vCPUs (AMD EPYC, Intel Xeon).", "a search for a fragment's poses with the learned potential PET-MAD (126 atoms): 364 s on 16 vCPUs (AMD EPYC).", "a search for a step's saddles with the learned potential PET-MAD, 2 runs (126 to 174 atoms): 1,216 to 1,543 s each on 16 vCPUs (AMD EPYC, Intel Xeon).", "a search for a fragment's poses among spectators with the learned potential PET-MAD (174 atoms): 847 s on 16 vCPUs (AMD EPYC).", "rev-vdW-DF2 search for a saddle and its ends in our DFT code, with the learned potential PET-MAD choosing the steps (174 atoms): 3,078 s on 16 vCPUs (AMD EPYC).", "r²SCAN+rVV10 single point on a slab in our DFT code, with a search for lower electronic states, 2 runs (168 to 174 atoms): 395 to 448 s each on 16 vCPUs (AMD EPYC).", "optB88-vdW single point on a slab in our DFT code, with a search for lower electronic states, 2 runs (168 to 174 atoms): 116 to 255 s each on 16 vCPUs (AMD EPYC, Intel Xeon).", "RPBE single point on a slab in our DFT code, with a search for lower electronic states, 2 runs (168 to 174 atoms): 89 to 138 s each on 16 vCPUs (AMD EPYC, Intel Xeon).", "rev-vdW-DF2 force constants of an adsorbate by finite differences in our DFT code (174 atoms): 1,553 s on 16 vCPUs (AMD EPYC)."]}